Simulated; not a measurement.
{"formula": "SrMgH4", "space_group": "Cmc2_1", "property": "Pockels effect", "method": {"name": "r²SCAN perturbation theory for χ⁽²⁾, the Raman tensors, the Born charges and the vibrations at Γ, in a clamped cell at 0 K and at low optical frequency", "program": "The DFT code, with our own scripts for combining those by Veithen, Gonze and Ghosez's formula", "known_error": "In our tests on ten bulk crystals with gaps over 1.5 eV in r²SCAN, a main entry was typically 16% from the measured one and 0.6 to 1.3 times it, but three or four times off against films of AlN and GaN, and other entries were rougher."}, "notes": ["r is in Voigt's notation, with x, y and z along a, b and c. Symmetry gives the entries that aren't listed, and all change sign in the inverted crystal.", "Each largest value is over all polarisations of the light and directions of the field. The field's sense, which isn't given, is the one that makes r positive, and its parts' signs follow that.", "A field E changes the refractive index n by −n³rE/2.", "The remaining notes are on the crystal's structure and ground state.", "The gap in r²SCAN is typically 20 to 30% too narrow, by our tests."], "caution": "The crystal's structure or ground state is in some doubt; see the notes after the results.", "values": {"largest_r_pm_per_V": 2.55, "largest_n3r_pm_per_V": 18.5, "largest_n3r_over_the_permittivity_along_the_field_pm_per_V": 1.77, "of_the_largest_r": {"light_polarised": "along c", "field": "along c", "electrons_part_pm_per_V": 1.1, "ions_part_pm_per_V": 1.45, "clamped_permittivity_along_the_field": 10.4, "vibrations_that_give_most": [{"frequency_cm-1": 186, "part_pm_per_V": 0.55, "kinetic_energy": "74% on Mg, 14% on Sr and 12% on H"}, {"frequency_cm-1": 236, "part_pm_per_V": 0.3, "kinetic_energy": "81% on Mg and 13% on Sr"}, {"frequency_cm-1": 87, "part_pm_per_V": 0.23, "kinetic_energy": "95% on Sr"}]}, "r_pm_per_V": {"r33": -2.55, "r42": -1.44, "r13": -0.23, "r23": 0.12, "r51": 0.09}, "electrons_parts_pm_per_V": {"r33": -1.1, "r42": -0.08, "r13": 0.03, "r23": -0.08, "r51": 0.03}, "ions_parts_pm_per_V": {"r33": -1.45, "r42": -1.36, "r13": -0.26, "r23": 0.2, "r51": 0.06}, "refractive_indices_for_light_polarised": {"along a": 1.957, "along b": 1.954, "along c": 1.937}}, "structure": {"cell": {"a": 3.956, "b": 13.513, "c": 5.562}, "sites": [["Sr", "4a", 0, 0.1515, 0], ["Mg", "4a", 0, 0.4153, 0.0444], ["H", "4a", 0, 0.0752, 0.5733], ["H", "4a", 0, 0.3, 0.2464], ["H", "4a", 0, 0.3338, 0.7682], ["H", "4a", 0, 0.4616, 0.3858]], "relaxed_in": "r²SCAN", "starting_structure": "a calculated one from the Materials Project"}, "ground_state": {"method": "r²SCAN", "program": "dft", "energy_above_hull_meV_per_atom": 0, "magnetic_order": "none"}, "notes_on_the_results": {"notes": ["The electrons' response keeps r²SCAN's own gap, which is about 3.3 eV on its k-mesh, though a mesh can miss the band edges. The cell is clamped, as above its acoustic resonances, so the part that a piezoelectric strain adds is left out.", "The product n³r is largest for about the same light and field as r.", "The ratio of n³r to the clamped permittivity along the field is largest for about the same light and field as r.", "The remaining notes are on the crystal's structure and ground state.", "Learned potentials relaxed some other structures of this formula and put them higher, and DFT didn't calculate them, so one may still be lower."]}, "run_times": {"this_property": ["r²SCAN DFPT Raman tensors and χ⁽²⁾ with their ground state (12 atoms, 48 k-points, 144-point k-mesh for the density and further k-points of its own for the field's response): 21 s on 16 vCPUs (AMD EPYC).", "r²SCAN DFPT Γ-point phonons, permittivity and Born charges with their ground state (12 atoms, 72 k-points, further k-points of its own for the field's response): 15 s on 16 vCPUs (AMD EPYC).", "Together these used 9.6 vCPU-minutes."]}}